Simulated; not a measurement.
{"material": "amorphous Sb₂₅Ge₁₉Se₅₆", "nominal_atomic_percent": {"Ge": 19.0, "Sb": 25.0, "Se": 56.0}, "how_its_cells_were_made": "A learned potential (a NEP) cooled 6 melts of about 100 atoms (starting temperature 1200 K) at 0.7 K/ps, under 0.3 GPa, and another, PET-MAD, annealed them. VASP, in r²SCAN+rVV10 without spin, then relaxed each glass's atoms and volume at 0 K. The melts were cooled under a load, which was chosen to bring six trial glasses near their measured densities. So fast a quench leaves more disorder than a real glass has, and the composition may really crystallise or unmix.", "cell": "Number 3 of 6. One cell's values scatter about the glass's.", "atoms_in_the_cell": {"Ge": 19, "Sb": 24, "Se": 55}, "structure": {"method": "A learned potential's quench, last relaxed in r²SCAN+rVV10 by our DFT code.", "cubic_cell_side_angstrom": 14.239, "positions_angstrom": {"Ge": [[2.04, 7.83, 2.02], [7.9, 0.23, 1.72], [8.95, 1.96, 4.12], [13.81, 6.58, 6.16], [4.75, 1.55, 2.53], [1.76, 8.64, 10.81], [5.9, 5.84, 10.63], [2.87, 10.69, 4.13], [8.32, 13.18, 9.45], [8.67, 9.16, 4.24], [13.64, 1.46, 7.29], [13.63, 1.42, 13.73], [11.43, 6.9, 11.57], [11.47, 12.78, 3.56], [5.17, 5.84, 7.44], [0.12, 13.07, 1.05], [10.22, 10.08, 9.13], [2.29, 14.17, 5.39], [10.14, 9.0, 11.34]], "Sb": [[7.3, 7.04, 13.54], [0.48, 6.08, 13.6], [1.51, 12.35, 11.94], [7.83, 9.41, 8.09], [7.38, 2.73, 9.7], [8.53, 4.26, 11.97], [5.85, 11.74, 5.23], [10.6, 5.66, 3.83], [3.06, 4.19, 6.96], [13.85, 10.93, 8.93], [2.75, 11.69, 8.84], [3.91, 4.95, 0.78], [11.1, 0.61, 6.79], [5.15, 1.78, 12.91], [9.88, 1.75, 12.66], [6.21, 4.63, 4.01], [12.04, 4.89, 7.29], [2.41, 1.45, 9.4], [8.23, 11.56, 13.49], [12.52, 8.75, 4.7], [12.77, 3.51, 11.04], [5.36, 13.03, 7.84], [9.56, 8.07, 0.81], [5.37, 9.14, 14.22]], "Se": [[13.69, 11.73, 2.81], [7.64, 0.28, 11.32], [10.5, 5.3, 10.06], [7.98, 3.49, 5.63], [1.57, 11.98, 5.98], [11.97, 3.09, 13.87], [3.89, 0.86, 6.96], [1.36, 8.65, 4.12], [13.99, 10.18, 11.48], [7.81, 8.48, 11.4], [1.64, 5.46, 2.11], [7.8, 0.1, 7.47], [4.92, 3.33, 10.39], [3.74, 13.95, 10.66], [7.86, 14.06, 4.07], [4.53, 7.37, 9.16], [6.58, 3.66, 13.82], [5.76, 14.05, 0.81], [8.57, 2.52, 1.84], [2.99, 5.81, 12.75], [1.53, 9.28, 8.27], [12.09, 9.06, 8.15], [10.57, 10.38, 3.23], [12.34, 7.19, 2.62], [10.25, 7.55, 5.7], [11.95, 12.56, 6.02], [3.82, 3.72, 4.52], [6.86, 11.25, 9.67], [0.41, 14.14, 8.76], [8.51, 6.14, 2.3], [3.4, 13.85, 3.33], [1.83, 6.45, 7.05], [0.87, 8.59, 0.08], [0.84, 2.32, 12.05], [10.58, 10.37, 13.24], [13.35, 4.55, 4.99], [4.51, 9.67, 5.79], [11.26, 1.42, 10.48], [3.42, 10.6, 11.27], [7.21, 10.41, 1.38], [8.32, 11.0, 6.08], [12.98, 13.4, 13.3], [0.72, 1.71, 5.26], [11.11, 6.25, 13.82], [4.45, 8.03, 2.13], [5.98, 6.8, 5.39], [0.18, 1.12, 1.69], [13.77, 6.67, 11.07], [9.62, 13.24, 0.64], [10.57, 12.42, 9.62], [11.27, 1.8, 4.48], [7.28, 5.33, 8.55], [2.18, 12.2, 0.25], [13.97, 3.58, 8.51], [3.21, 2.36, 0.53]]}}, "density": {"method": "The volume that VASP's r²SCAN+rVV10 gave after the learned potential's quench.", "known_error": "It was about 4% under the measured density in 32 chalcogenide glasses and films.", "g_per_cm3": 4.97}, "thermal_conductivity": {"method": "Calculated by the harmonic theory of Allen and Feldman, in r²SCAN+rVV10 without spin, by our plane-wave PAW DFT code. That relaxed the cell's atoms again at its volume, to 0.003 eV/Å, and found its force constants by perturbation theory, at 300 eV and Γ. They were interpolated to 4×4×4 wavevectors, with the long-ranged forces of the Born charges. A mode's diffusivity sums its couplings to the others by the heat flux, and we gave that sum's delta function a Gaussian's standard deviation of 0.38 meV, which is four spacings of the lower half of the modes. The modes have Bose–Einstein statistics, and the structure is frozen at every temperature. Anharmonicity, the long free paths of sound waves, any electrons' heat and a film's interfaces are left out.", "known_error": "It usually reads low, and it failed its check on changes. For about 35 chalcogenide glasses and films at room temperature, it gave a median of about 0.75 of the measured value, and 0.6 to 1.15 for eight in ten. Most bulk selenides read about 0.7, as did Ge₂Sb₂Te₅, the best-measured film, while one laboratory's films and two Te-rich glasses mostly read high. It followed the changes among bulk Ge–Ga–Se glasses, but among like tellurides it did worse than assuming none. Other temperatures are unchecked, and many such glasses soften or crystallise below 600 K.", "at_300_k_w_per_m_k": 0.168, "along_x_y_and_z_at_300_k_w_per_m_k": [0.173, 0.172, 0.158], "by_temperature_w_per_m_k": {"100 K": 0.151, "150 K": 0.16, "200 K": 0.164, "250 K": 0.166, "300 K": 0.168, "400 K": 0.169, "500 K": 0.169, "600 K": 0.17}}, "dielectric_response": {"method": "Perturbation theory in r²SCAN+rVV10 by our DFT code, on one shifted k-point, with the ions' part from the harmonic modes at Γ. One soft mode can dominate that part in a cell.", "known_error": "These weren't checked against measurements, and defect levels in a quenched cell's gap can inflate them. In 99 chalcogenide cells the electronic constant was a median 6% above that of a method in VASP, and the static one 9%. In this cell, the program warned that the k-points may be too few for this response.", "electronic_dielectric_constant": 11.4, "static_dielectric_constant": 26.0, "mean_born_charges_e": {"Ge": 2.37, "Sb": 2.71, "Se": -2.0}}, "run_times": ["r²SCAN+rVV10 relaxation, perturbation theory with a field and Allen–Feldman sums in our DFT code (98 atoms): 1,089 s on 16 vCPUs (AMD EPYC)."]}